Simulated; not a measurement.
{"material": "amorphous Sb₄₁Te₃₁Se₂₈", "family": "selector and phase-change alloys", "design": {"base": "Sb", "second": "Te", "second_percent": 31, "third": "Se", "third_percent": 28, "fourth": null, "fourth_percent": 0}, "nominal_atomic_percent": {"Sb": 41.0, "Se": 28.0, "Te": 31.0}, "method": "One cell of this glass, which learned potentials quenched from the melt and DFT then relaxed. One cell's values scatter about the glass's. The melts were cooled under a load, which was chosen to bring six trial glasses near their measured densities. So fast a quench leaves more disorder than a real glass has, and the composition may really crystallise or unmix. VASP then calculated the cells in r²SCAN+rVV10 at one k-point, without spin. A cell counts as relaxed if no force is over 0.15 eV/Å. A learned potential proposes how the ions follow a strain or a field, and directions in which it slides are pinned. That can leave one cell's modulus a fifth too high. The moduli are Voigt's averages, an upper bound. Neighbours are counted within 0.4 Å of the sum of their covalent radii but not across four-membered rings, and their means are over the atoms. The mean bond length averages each kind of bond's median. The formation energy is from the elements' crystals and molecules, whose runs had their own cutoff and k-meshes, with no correction. The electrons' responses are plain r²SCAN's. The spectrum is of independent electrons on a finer mesh, with the empty bands raised by HSE06's shift. Tauc's line is fitted where α is 100,000 to 400,000 per cm. The index is at 1550 nm, from that spectrum alone. The index leaves out the defects' absorption, below the Tauc gap or under 0.25 eV in r²SCAN. A nearly gapless cell's index can be a fifth from the others'.", "check_against_measurements": {"summary": "Against measurements on chalcogenide films and glasses, this method's mean error, and its root-mean-square error in a change, were: density 3% low and 4% (32 cases, and 1 with no value); Young's modulus 14% low and 20% (32 cases); index 7% high and 11% (18 cases); dielectric constant κ 4% high and 24% (8 cases, and 2 with no value); Tauc gap 22% low and 29% (27 cases). Over amorphous materials of all sorts, they were 1% high and 2% for 50 bond lengths, and 1% high and 13% for 53 coordination numbers. Between like materials the Tauc gap did no better than predicting no change. There were too few cases to judge dielectric constant κ. No formation energy or thermal conductivity was compared.", "properties": {"density": {"bar": "met", "least_change_taken_as_resolved": "10%"}, "Young's modulus": {"bar": "missed, with an error in a change of 20%, against a bar of 13% and 44% for predicting no change", "least_change_taken_as_resolved": "22%"}, "refractive index": {"bar": "missed, with an error in a change of 11%, against a bar of 3.5% and 22% for predicting no change", "least_change_taken_as_resolved": "13%"}, "mean bond length": {"bar": "missed, with an error in a change of 2.7% among films, against a bar of 2% and 22% for predicting no change", "least_change_taken_as_resolved": "4%"}, "mean coordination number": {"bar": "missed, with an error in a change of 13% (15% among films), against a bar of 10% and 69% for predicting no change", "least_change_taken_as_resolved": "17%"}}, "failed": {"Tauc gap, between like materials": "an error in a change of 29%, against a bar of 9% and 24% for predicting no change"}}, "atoms_in_the_cell": {"Sb": 42, "Se": 29, "Te": 32}, "density_g_per_cm3": 5.519, "youngs_modulus_gpa": 19.561, "mean_coordination": 2.544, "mean_bond_length_angstrom": 2.77, "formation_energy_ev_per_atom": -0.084, "static_dielectric_constant": 36.51, "refractive_index": 4.127, "tauc_gap_ev": 0.898, "bulk_modulus_gpa": 16.01, "shear_modulus_gpa": 7.544, "electronic_dielectric_constant": 14.919, "hse06_gap_between_levels_at_gamma_ev": 0.979, "failures": [], "structure_from_the_learned_potential": {"cubic_cell_side_angstrom": 15.013, "positions_angstrom": {"Sb": [[1.503, 6.482, 5.354], [1.223, 10.399, 6.025], [3.625, 3.229, 11.244], [2.215, 11.323, 11.011], [7.318, 8.636, 12.8], [5.075, 7.537, 6.131], [6.835, 5.083, 12.706], [10.359, 8.039, 8.74], [3.574, 1.693, 7.213], [0.502, 9.712, 14.145], [10.683, 5.987, 0.192], [0.495, 1.471, 0.034], [10.896, 9.55, 13.937], [12.014, 9.741, 2.618], [13.484, 6.412, 12.773], [3.375, 7.033, 13.746], [12.019, 13.752, 12.976], [2.777, 11.864, 2.514], [8.864, 5.768, 5.606], [6.193, 10.182, 3.227], [4.745, 12.254, 7.006], [13.003, 6.651, 5.818], [4.979, 11.038, 11.821], [13.288, 13.028, 6.063], [7.579, 0.629, 14.041], [14.203, 4.361, 2.458], [9.515, 12.076, 6.638], [6.089, 4.747, 8.639], [3.526, 2.327, 3.346], [13.275, 2.556, 7.369], [3.784, 5.274, 3.078], [13.877, 13.51, 1.96], [12.246, 10.855, 9.901], [4.071, 14.67, 0.433], [4.467, 14.407, 10.35], [0.766, 5.243, 10.06], [9.086, 2.276, 7.34], [13.774, 1.602, 11.262], [10.26, 2.74, 12.034], [8.203, 14.469, 3.874], [8.478, 11.865, 0.627], [10.361, 2.484, 2.962]], "Se": [[11.409, 13.537, 7.753], [5.541, 2.823, 12.917], [0.009, 7.302, 7.375], [13.852, 13.985, 11.115], [4.563, 5.615, 10.633], [9.326, 14.357, 0.53], [2.642, 0.924, 13.641], [4.996, 1.062, 5.175], [2.877, 14.142, 8.327], [12.638, 8.219, 0.591], [9.656, 10.387, 9.734], [7.017, 7.059, 7.803], [12.779, 10.839, 12.465], [12.976, 4.564, 14.503], [1.053, 14.99, 2.169], [11.14, 11.593, 0.857], [9.953, 12.555, 4.089], [1.662, 7.792, 0.49], [5.965, 8.938, 10.605], [14.645, 11.532, 7.726], [7.543, 3.521, 5.624], [12.765, 8.304, 9.704], [12.074, 1.411, 13.498], [13.256, 4.947, 10.622], [11.846, 1.649, 9.488], [5.834, 13.739, 13.75], [1.405, 3.741, 1.21], [14.206, 13.609, 14.417], [3.639, 9.565, 3.377]], "Te": [[8.541, 11.352, 12.814], [6.26, 6.566, 3.748], [5.114, 9.434, 14.39], [11.274, 9.003, 6.181], [9.508, 8.645, 3.315], [6.762, 10.187, 5.999], [10.686, 6.935, 12.425], [2.151, 12.929, 5.061], [0.113, 10.903, 2.203], [2.29, 11.907, 13.89], [10.629, 4.788, 7.64], [14.825, 0.354, 6.479], [3.202, 10.068, 8.065], [1.385, 8.686, 11.516], [8.848, 3.725, 14.47], [10.779, 5.221, 3.371], [5.679, 1.697, 1.6], [7.592, 14.279, 6.661], [0.456, 3.853, 5.035], [5.885, 13.021, 2.93], [1.494, 4.554, 12.764], [8.435, 4.863, 10.405], [8.535, 8.146, 0.757], [5.752, 1.654, 9.073], [6.315, 12.454, 9.476], [0.769, 2.613, 8.988], [10.971, 1.273, 5.472], [13.01, 1.688, 2.456], [4.786, 5.257, 0.46], [8.765, 0.39, 11.473], [14.366, 7.555, 3.515], [3.675, 4.918, 6.797]]}}, "structure_relaxed_by_dft": {"cubic_cell_side_angstrom": 15.119, "positions_angstrom": {"Sb": [[1.52, 6.539, 5.399], [1.198, 10.515, 6.127], [3.876, 2.979, 11.17], [2.515, 11.49, 10.996], [7.425, 8.549, 13.018], [5.049, 7.534, 6.085], [6.833, 5.08, 12.774], [10.055, 8.427, 8.418], [3.508, 1.516, 7.269], [0.473, 9.715, 13.948], [10.847, 6.033, 0.186], [0.439, 1.37, 0.057], [11.157, 9.616, 13.967], [12.263, 9.782, 2.613], [13.904, 6.289, 13.026], [3.186, 6.985, 13.587], [12.136, 14.053, 12.986], [2.823, 12.009, 2.559], [8.905, 5.798, 5.575], [6.284, 10.251, 3.282], [4.83, 12.379, 6.938], [13.072, 7.215, 6.311], [5.219, 10.941, 11.839], [13.397, 13.105, 6.23], [7.625, 0.565, 14.243], [14.287, 4.307, 2.57], [9.528, 12.378, 6.616], [6.184, 4.778, 8.628], [3.466, 2.297, 3.374], [13.282, 2.632, 7.433], [3.748, 5.269, 2.995], [14.047, 13.442, 1.901], [12.21, 10.817, 9.771], [4.019, 14.699, 0.34], [4.025, 14.074, 10.554], [0.967, 5.342, 10.203], [9.122, 2.44, 7.559], [13.927, 1.9, 11.302], [10.384, 2.784, 12.37], [8.159, 14.647, 3.746], [8.629, 11.73, 0.608], [10.484, 2.457, 3.272]], "Se": [[11.507, 13.618, 7.911], [5.657, 2.761, 13.003], [0.243, 7.504, 7.535], [14.052, 14.391, 11.196], [4.586, 5.47, 10.674], [9.355, 14.316, 0.546], [2.611, 0.965, 13.762], [4.959, 0.977, 5.199], [2.845, 14.141, 8.229], [12.835, 8.232, 0.593], [9.547, 10.633, 9.681], [6.959, 7.163, 7.777], [12.876, 10.942, 12.285], [13.026, 4.481, 14.716], [1.05, 15.033, 2.19], [11.288, 11.644, 0.869], [10.106, 12.936, 4.102], [1.643, 7.879, 0.321], [6.255, 8.795, 10.739], [14.841, 11.705, 7.914], [7.621, 3.528, 5.688], [12.352, 8.175, 9.585], [12.13, 1.426, 13.833], [13.529, 5.161, 10.692], [11.89, 1.849, 9.607], [5.818, 13.854, 13.745], [1.364, 3.624, 1.293], [14.324, 13.697, 14.459], [3.706, 9.696, 3.374]], "Te": [[8.698, 11.278, 12.935], [6.263, 6.457, 3.696], [5.109, 9.422, 14.377], [11.433, 9.671, 6.168], [9.763, 8.756, 3.445], [6.877, 10.291, 6.034], [10.982, 6.959, 12.581], [1.984, 13.056, 5.055], [0.267, 10.908, 2.018], [2.348, 11.888, 13.843], [10.651, 4.913, 7.722], [14.864, 0.352, 6.795], [3.317, 10.159, 7.984], [1.231, 8.47, 11.477], [8.821, 3.796, 14.643], [10.958, 5.185, 3.552], [5.573, 1.653, 1.581], [7.637, 14.614, 6.592], [0.466, 3.906, 5.165], [5.914, 13.052, 2.904], [1.448, 4.549, 12.887], [8.487, 4.9, 10.502], [8.816, 8.379, 0.82], [5.611, 1.672, 9.143], [6.257, 12.663, 9.448], [0.798, 2.558, 9.221], [11.102, 1.312, 5.828], [13.128, 1.67, 2.667], [4.602, 5.211, 0.361], [8.888, 0.47, 11.686], [14.217, 7.577, 3.795], [3.668, 5.058, 6.844]]}}, "run_times": ["melt and quench on a learned NEP in LAMMPS, and an anneal on PET-MAD-S 1.6, 6 runs (97 to 103 atoms): 877 to 1,385 s each on 4 vCPUs (AMD EPYC).", "r²SCAN+rVV10 relaxation in VASP, 6 runs (97 to 103 atoms): 539 to 1,399 s each on 16 vCPUs (AMD EPYC, Intel Xeon).", "r²SCAN response to a field in VASP, with no result: 105 s on 16 vCPUs (AMD EPYC).", "r²SCAN+rVV10 elastic constants in VASP, 6 runs (97 to 103 atoms): 888 to 1,468 s each on 16 vCPUs (AMD EPYC, Intel Xeon).", "HSE06 levels in VASP, 4 runs (97 to 103 atoms): 158 to 330 s each on 16 vCPUs (AMD EPYC, Intel Xeon).", "r²SCAN optical spectrum in VASP, 4 runs (97 to 103 atoms): 359 to 871 s each on 16 vCPUs (AMD EPYC, Intel Xeon).", "r²SCAN response to a field in VASP, 3 runs (97 to 103 atoms): 1,513 to 6,926 s each on 16 vCPUs (AMD EPYC, Intel Xeon).", "r²SCAN+rVV10 force constants in VASP, 3 runs (97 to 103 atoms): 563 to 1,075 s each on 16 vCPUs (AMD EPYC, Intel Xeon)."]}